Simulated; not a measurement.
{"formula": "TlZn3GaO6", "space_group": "R3m", "property": "effective masses", "method": {"name": "r²SCAN without spin–orbit coupling or phonons, as the bare bands' conductivity masses, averaged over each edge's carriers at 300 K", "program": "The DFT code and BoltzTraP2 26.3.1"}, "notes": ["A carrier's mass is the harmonic mean over directions.", "The distance to the next band is the least at one k-point, among the states within 0.1 eV of the edge.", "Spin–orbit coupling on its heavy atoms can change the masses markedly.", "Values are capped at 50 mₑ. A heavier mass is only rough, and the interpolation's noise can make it far too light.", "The remaining notes are on the crystal's structure and ground state.", "The gap of an oxide of Zn, Cd, In or tetravalent Sn in r²SCAN is often half the real one."], "caution": "Some of these results are doubtful; see the notes after them.", "structure": {"cell": {"a": 3.333, "c": 41.589}, "sites": [["Tl", "3a", 0, 0, 0], ["Zn", "3a", 0, 0, 0.1365], ["Zn", "3a", 0, 0, 0.258], ["Zn", "3a", 0, 0, 0.742], ["Ga", "3a", 0, 0, 0.8638], ["O", "3a", 0, 0, 0.0891], ["O", "3a", 0, 0, 0.1969], ["O", "3a", 0, 0, 0.3047], ["O", "3a", 0, 0, 0.695], ["O", "3a", 0, 0, 0.8168], ["O", "3a", 0, 0, 0.9106]], "relaxed_in": "r²SCAN", "starting_structure": "a calculated one, made by putting other elements into a structure from the Materials Project or the Crystallography Open Database and relaxing it with the learned potential PET-OMat"}, "values": {"electron_mass_mₑ": 0.22, "electron_masses_by_direction_mₑ": {"in the ab plane": 0.21, "along c": 0.23}, "electron_density_of_states_mass_mₑ": 0.21, "effective_density_of_conduction_states_at_300_K_per_cm3": 2.4e+18, "conduction_bottom_at": "Γ", "distance_to_the_next_conduction_band_eV": 1.66, "hole_mass_mₑ": 2.6, "hole_masses_by_direction_mₑ": {"in the ab plane": 1.8, "along c": "over 50"}, "hole_density_of_states_mass_mₑ": 4.5, "effective_density_of_valence_states_at_300_K_per_cm3": 2.4e+20, "valence_top_at": "Γ", "distance_to_the_next_valence_band_eV": 0.0}, "ground_state": {"method": "r²SCAN", "program": "dft", "energy_above_hull_meV_per_atom": 28, "magnetic_order": "none"}, "notes_on_the_results": {"notes": ["Holes, whose edge lies at Γ: 1.76 mₑ in the ab plane and 340 along c, with a harmonic mean of 2.64. Their density-of-states mass, with all bands and valleys, is 4.49 mₑ. Two bands meet at the edge, to within 5 meV.", "The gap of these bands, 0.96 eV, is well under HSE06's with spin–orbit coupling, 2.00, so a light band's mass is probably too light."], "on_the_method": {"known_error": "These bands' gap is far from HSE06's, which our tests don't cover, and a light band's mass can then be off by a factor of two or more."}}, "run_times": {"this_property": ["r²SCAN single point with band energies, 3 runs (11 atoms, 196 k-points): from 20 s (bands at 44 k-points) to 23 s (bands at 74 k-points) on 4 vCPUs (Intel Xeon), summing to 65 s.", "r²SCAN single point with band energies, 3 runs (11 atoms, 196 k-points): from 14 s (bands at 175 k-points) to 25 s (bands at 320 k-points) on 16 vCPUs (Intel Xeon), summing to 57 s.", "BoltzTraP2, band interpolation and Boltzmann transport (11 atoms, 5 bands, 344 irreducible k-points): 12 s on 4 vCPUs (AMD EPYC).", "Together these used 20 vCPU-minutes."]}}